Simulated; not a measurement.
{"formula": "NiCuAu4", "space_group": "C2/m", "property": "orbital make-up of the electronic states", "method": {"name": "r²SCAN, with Löwdin's projections of the states", "program": "our DFT code", "known_error": "In our tests on 61 crystals, our DFT code and VASP agreed within 0.05 eV on a centre and 1 point on a share nine times in ten, but another choice of orbitals often changes a share by 10 to 60% of itself, and typically moves a centre by 0.1 eV, or by 0.3 for an early metal's d and 0.7 for a metal's p."}, "notes": ["Our DFT code projects the states on free atoms' orbitals, made orthogonal by Löwdin's method, and our own script averages over energy, so counts and shares are approximate.", "A shell's centre is the mean energy of the middle 80% of its filled states, over all its element's atoms, and its marks are the means around their 10% and 90% points. Its count includes its share of the bonds, so a formally empty shell has one too.", "Energies are from the Fermi level, and states are counted down to −12 eV. A shell may have gaps between its marks, so its centre is a mean and needn't be a level. Weight in a distant band can pull a mark far out, and the centre too.", "Densities of states are of both spins, and are converged to about 5%, except beside narrow peaks and in dips. Those at the Fermi level are averaged over about 0.1 eV, so beside a steep edge they take in its tail.", "These states are calculated without spin–orbit coupling, which would split Au 5d.", "The remaining notes are on the crystal's structure and ground state.", "r²SCAN can give a metal moments that are too large, or that the real one lacks, and can choose the wrong order."], "caution": "Some of these results are doubtful; see the notes after them.", "structure": {"cell": {"a": 14.031, "b": 2.856, "c": 4.99, "beta": 110.29}, "sites": [["Ni", "2a", 0, 0, 0], ["Cu", "2d", 0, 0.5, 0.5], ["Au", "4i", 0.1565, 0, 0.8217], ["Au", "4i", 0.3443, 0, 0.6803]], "relaxed_in": "r²SCAN", "starting_structure": "a calculated one from the Alexandria database"}, "values": {"filled_shells": {"Ni 3d": {"electrons_per_atom": 8.9, "centre_eV": -1.34, "lower_mark_eV": -3.5, "upper_mark_eV": -0.5}, "Cu 3d": {"electrons_per_atom": 9.8, "centre_eV": -2.38, "lower_mark_eV": -4.2, "upper_mark_eV": -1.5}, "Au 5d": {"electrons_per_atom": 9.7, "centre_eV": -4.58, "lower_mark_eV": -6.5, "upper_mark_eV": -2.3}}, "states_at_the_fermi_level_per_eV_per_atom": 0.36, "mean_states_per_eV_per_atom_in_ranges_from_the_fermi_level": {"−1.5 to 0 eV": 1.06, "−0.3 to 0 eV": 0.49, "0 to 0.3 eV": 0.41, "0 to 1.5 eV": 0.32}, "shares_at_the_fermi_level_percent": {"Ni 3d": 39, "Au 5d": 16, "Cu 3d": 5, "the rest": 40}, "states_at_the_fermi_level_per_eV_per_atom_of_its_element": {"Ni 3d": 0.86, "Cu 3d": 0.1, "Au 5d": 0.086}}, "ground_state": {"method": "r²SCAN", "program": "our DFT code", "energy_above_hull_meV_per_atom": 89, "magnetic_order": "ferromagnetic", "kind_of_order_is_decided_in_this_method": false}, "notes_on_the_results": {"notes": ["Within 1.5 eV of the Fermi level the density of states, per eV and atom and averaged over about 0.1 eV, is highest (1.82) at −1.25 eV. It stays above half of that from −2.78 to −0.58 eV, which reaches beyond those 1.5 eV. Within 1.5 eV of the Fermi level it is lowest (0.25) at +1.40 eV.", "The rest of the states lies in shells that aren't named, such as most elements' outer s, or in no orbital, as between the atoms. At the Fermi level it is so large that the named shells are a poor description. Most metals' empty p shells aren't projected on, so their neighbours' counts and shares take in part of that weight.", "The remaining notes are on the crystal's structure and ground state.", "The magnetic order is undecided, since the lowest states are too close to rank with confidence."]}, "run_times": {"this_property": ["Our DFT code, r²SCAN single point with density of states (6 atoms, 1,352 k-points, 7,406-point k-mesh for the density of states, spin-polarised): 4.2 min on 16 vCPUs (Intel Xeon)."]}}